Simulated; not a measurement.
{"formula": "Sr4PdPt3", "space_group": "Pmm2", "property": "plasma frequency and Fermi velocity", "method": {"name": "r²SCAN", "program": "The DFT code and BoltzTraP2 26.3.1", "known_error": "In our tests on 28 metals, its plasma frequencies missed the measured ones by 13% in the median and were mostly too high, most of all in the magnets Fe and FeSn, at 1.7 and 2.6 times the measured."}, "notes": ["BoltzTraP2 interpolated the bands from 1144 irreducible k-points. The sums over the Fermi surface are at 300 K, without spin–orbit coupling. The plasma frequency is Drude's, unscreened. All electrons are taken to have one mean free path λ, which isn't calculated. Correlations that make electrons heavier are left out."], "caution": "Some of these results are doubtful; see the notes after them.", "values": {"plasma_frequency_eV": 1.29, "rms_fermi_velocity_1e5_m_per_s": 3.5, "resistivity_times_mean_free_path_1e-16_ohm_m2": 122, "lowest_plasma_frequency_eV": 0.94, "highest_plasma_frequency_eV": 1.59, "resistivity_times_mean_free_path_along_best_axis_1e-16_ohm_m2": 74.0, "resistivity_times_mean_free_path_along_worst_axis_1e-16_ohm_m2": 250}, "structure": {"cell": {"a": 4.232, "b": 4.505, "c": 11.138}, "sites": [["Sr", "1a", 0, 0, 0], ["Sr", "1b", 0, 0.5, 0.2772], ["Sr", "1c", 0.5, 0, 0.4934], ["Sr", "1d", 0.5, 0.5, 0.7776], ["Pd", "1a", 0, 0, 0.7066], ["Pt", "1b", 0, 0.5, 0.566], ["Pt", "1c", 0.5, 0, 0.2096], ["Pt", "1d", 0.5, 0.5, 0.0647]], "relaxed_in": "r²SCAN", "starting_structure": "a calculated one from the Alexandria database"}, "ground_state": {"method": "r²SCAN", "program": "dft", "energy_above_hull_meV_per_atom": 21, "magnetic_order": "none"}, "notes_on_the_results": {"notes": ["The plasma frequency is 1.59 eV along b, 1.27 along c and 0.94 along a, with a root mean square of 1.29. On their own k-mesh, these sums have 0.14 states per eV and atom at the Fermi level.", "The resistivity times λ is 74.0 × 10⁻¹⁶ Ω m² along b, 142 along c and 250 along a, with a harmonic mean of 122.", "In this method it has few carriers, whose number rests on a slight overlap of the bands, so these figures are only rough."]}, "run_times": {"this_property": ["r²SCAN single point with band energies (8 atoms, 200 k-points, bands at 72 k-points): 35 s on 4 vCPUs (AMD EPYC).", "r²SCAN single point with band energies, 6 runs (8 atoms, 200 k-points): from 19 s (bands at 180 k-points) to 38 s (bands at 1,144 k-points) on 16 vCPUs (AMD EPYC), summing to 2.9 min.", "BoltzTraP2, band interpolation and Boltzmann transport, 4 runs (8 atoms, 4 bands): from 2 s (72 irreducible k-points) to 8 s (1,144 irreducible k-points) on 4 vCPUs (AMD EPYC), summing to 17 s.", "Together these used 49 vCPU-minutes."]}}